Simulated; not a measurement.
{"formula": "VCoRuZn", "space_group": "F-43m", "property": "magnetic moments under pressure", "method": {"name": "r²SCAN, from cells of slightly less and more volume with the shape and atoms relaxed, at 0 K", "program": "dft", "known_error": "In our tests of r²SCAN on three strongly magnetic metals, the net moment's fall with pressure was within 12% of the measured one in two of them, but three times too small in YFe₂, and in 29 crystals whose d ln m/d ln V was 1 or more, another meta-GGA found no magnetic order in half, and typically differed by a factor of two in the rest."}, "notes": ["The remaining notes are on the crystal's structure and ground state.", "r²SCAN puts the magnetic metals Cr, Fe and Co too low in energy beside many of their compounds, so one that has been made can seem unstable, most of all where that element is among its competing phases.", "r²SCAN can give a metal moments that are too large, or that the real one lacks, and can choose the wrong order."], "structure": {"cell": {"a": 5.833}, "sites": [["V", "4a", 0, 0, 0], ["Co", "4c", 0.25, 0.25, 0.25], ["Ru", "4d", 0.75, 0.75, 0.75], ["Zn", "4b", 0.5, 0.5, 0.5]], "relaxed_in": "r²SCAN", "starting_structure": "a calculated one from the Open Quantum Materials Database"}, "values": {"log_moment_slope_with_log_volume": 8.42, "hydrostatic_bulk_modulus_GPa": 208}, "ground_state": {"method": "r²SCAN", "program": "dft", "energy_above_hull_meV_per_atom": 38, "magnetic_order": "antiferromagnetic"}, "notes_on_the_results": {"notes": ["With 2% less and more volume (steps of 0.02 in ln V), and the shape and atoms relaxed, in the same magnetic order, the pressure changes by +4.35 and −3.95 GPa, which is a bulk modulus of 208 GPa.", "The integral of the spin density's size, which is 0.32 μB per atom, changes by −18.14% when squeezed and by +15.52% when stretched, so d ln m/d ln V is 8.42."]}, "run_times": {"this_property": ["r²SCAN relaxation in a fixed cell, 7 runs (8 atoms, 864 k-points, spin-polarised, 1 step): 16 to 20 s each on 16 vCPUs (AMD EPYC), summing to 2.0 min."]}}